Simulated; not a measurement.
{"formula": "ZnScNpO6", "space_group": "P-31c", "property": "relaxed structure and formation energy", "method": {"name": "r²SCAN", "program": "dft", "known_error": "On compounds of Pa to Cm in our tests, with or without rVV10, it missed over 50 measured formation enthalpies by 0.07 to 0.08 eV per atom and 147 volumes by 2.2% on average."}, "notes": ["A learned potential took the relaxation's first steps, and DFT finished it. No distortion of lower symmetry was looked for, except any that an order of spins or orbitals brings, so the crystal may be unstable against one.", "The values with spin–orbit coupling rest on a further run, with no atom moved. All the others leave it out. With Pa to Cm we haven't tested the coupling's effect on the formation energy against measurement, and it can differ much between functionals and between programs.", "The hull is built from a list of measured and predicted phases of these elements, in the same method. Most of those were relaxed by a learned potential and then loosely by DFT, which in a few left the potential's cell as it was.", "In our tests the cohesive energies of 22 transition metals missed by 0.4 eV per atom on average, and a compound carries its elements' errors in proportion.", "In our tests the cohesive energies of Th to Cm missed by up to 1 eV per atom.", "Our list of phases has no other structure of this formula, so none was compared.", "Neptunium has no stable isotope, so this crystal is radioactive.", "Where empty 5f levels set the gap, that in r²SCAN can be far narrower than a hybrid functional's, and we haven't tested it against measurement.", "With spin–orbit coupling a gap in r²SCAN is usually too narrow, so it needn't be nearer the real one than the gap without."], "structure": {"cell": {"a": 5.222, "c": 9.269}, "sites": [["Zn", "2c", "1/3", "2/3", 0.25], ["Sc", "2b", 0, 0, 0], ["Np", "2d", "2/3", "1/3", 0.25], ["O", "12i", 0.0124, 0.3423, 0.6306]], "relaxed_in": "r²SCAN", "before_relaxation": {"source": "a calculated one from the Alexandria database", "space_group": "P-31c", "cell": {"a": 5.274, "c": 9.387}, "sites": [["Zn", "2c", "1/3", "2/3", 0.25], ["Sc", "2b", 0, 0, 0], ["Np", "2d", "2/3", "1/3", 0.25], ["O", "12i", 0.015, 0.3426, 0.6305]]}}, "values": {"formation_energy_eV_per_atom": -2.666, "energy_above_hull_meV_per_atom": 111, "cohesive_energy_eV_per_atom": 5.66, "band_gap_eV": 0.99, "gap_is_direct": false, "least_direct_gap_eV": 1.01, "density_g_per_cm3": 6.73, "volume_Å3_per_atom": 12.16, "magnetic_order": "none", "formation_energy_with_spin_orbit_eV_per_atom": -2.713, "band_gap_with_spin_orbit_eV": 0.82, "least_direct_gap_with_spin_orbit_eV": 0.85, "dimensions_of_bonding": 3, "is_polar": false, "nearest_neighbours_Å": {"Np–O": 2.02, "Zn–O": 2.1, "Sc–O": 2.13}, "neighbours": {"Zn": "6 O at 2.10 Å [ZnO₆ octahedron, angles 84 to 95°]", "Sc": "6 O at 2.13 Å [ScO₆ octahedron]", "Np": "6 O at 2.02 Å [NpO₆ octahedron, angles 87 to 93°]", "O": "1 Np at 2.02 Å, 1 Zn at 2.10 Å and 1 Sc at 2.13 Å"}, "shortest_distances_of_other_pairs_Å": {"Zn–Np": 3.02, "Zn–Sc": 3.8, "Sc–Np": 3.8}, "lowest_mixture_of_other_formulas": [{"formula": "Sc2NpO6", "space_group": "P4_2/mnm", "share_of_atoms": 0.5, "formation_energy_eV_per_atom": -3.502, "structure_is_from": "Alexandria"}, {"formula": "NpO3", "space_group": "I4/mcm", "share_of_atoms": 0.222, "formation_energy_eV_per_atom": -2.971, "structure_is_by_analogy": true}, {"formula": "ZnO", "space_group": "P6_3mc", "share_of_atoms": 0.222, "formation_energy_eV_per_atom": -1.636, "structure_is_from": "the Materials Project"}, {"formula": "O2", "space_group": "C2/m", "share_of_atoms": 0.056, "formation_energy_eV_per_atom": -0.028, "structure_is_from": "the Materials Project"}], "energy_above_that_mixture_meV_per_atom": 111}, "notes_on_the_results": {"notes": ["Through its 6 O, Zn shares edges with 3 Np, and corners with 6 Sc. Through its 6 O, Sc shares corners with 6 Zn and 6 Np. Through its 6 O, Np shares edges with 3 Zn, and corners with 6 Sc.", "The formation energy is relative to hcp Zn, hcp Sc (ferromagnetic in r²SCAN, unlike the real metal; the moments lower that metal by about 40 meV per Sc atom), α-Np and O₂ molecules.", "No moments survive from a start with parallel spins.", "The band gap is indirect, from a point near k = (0.34, 0.31, 0.2) to Γ. The least direct gap lies at a point near k = (0.34, 0.31, 0.2). Here k is in the reciprocal axes of the conventional cell."]}, "run_times": {"relaxation_and_ground_state": ["The learned potential PET-OMat, first guess at the structure, which DFT may not use (18 atoms): 11 s on 4 vCPUs (AMD EPYC).", "r²SCAN single point, 4 runs (18 atoms): from 13 s (48 k-points) to 62 s (48 k-points, spin-polarised) on 4 vCPUs (Intel Xeon), summing to 2.5 min.", "r²SCAN single point (18 atoms, 48 k-points, spin-polarised): 35 s on 16 vCPUs (AMD EPYC).", "r²SCAN relaxation (18 atoms, 48 k-points, 5 steps): 74 s on 4 vCPUs (Intel Xeon).", "r²SCAN relaxation (18 atoms, 144 k-points, 2 steps): 14 s on 16 vCPUs (Intel Xeon).", "r²SCAN single point with band energies (18 atoms, 48 k-points, bands at 53 k-points): 7 s on 16 vCPUs (Intel Xeon).", "r²SCAN single point with band energies, 2 runs (18 atoms, 48 k-points): 17 s (bands at 19 k-points) and 35 s (bands at 42 k-points) on 4 vCPUs (Intel Xeon).", "r²SCAN+SOC single point with band energies, 2 runs (18 atoms, 48 k-points): 15 s (bands at 11 k-points) and 4.5 min (with a search for the band edges over many further k-points) on 16 vCPUs.", "Together these used 1.8 vCPU-hours."]}}